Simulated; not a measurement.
{"formula": "Zr8C3O2", "space_group": "C2/m", "property": "orbital make-up of the electronic states", "method": {"name": "r²SCAN, with Löwdin's projections of the states", "program": "our DFT code", "known_error": "In our tests on 61 crystals, our DFT code and VASP agreed within 0.05 eV on a centre and 1 point on a share nine times in ten, but another choice of orbitals often changes a share by 10 to 60% of itself, and typically moves a centre by 0.1 eV, or by 0.3 for an early metal's d and 0.7 for a metal's p."}, "notes": ["Our DFT code projects the states on free atoms' orbitals, made orthogonal by Löwdin's method, and our own script averages over energy, so counts and shares are approximate.", "A shell's centre is the mean energy of the middle 80% of its filled states, over all its element's atoms, and its marks are the means around their 10% and 90% points. Its count includes its share of the bonds, so a formally empty shell has one too.", "What a shell has below the lowest energy that is counted, as in the 2s bands of N, O and F, is left out, so its count can be short.", "Energies are from the Fermi level, and states are counted down to −12 eV. A shell may have gaps between its marks, so its centre is a mean and needn't be a level. Weight in a distant band can pull a mark far out, and the centre too.", "Densities of states are of both spins, and are converged to about 5%, except beside narrow peaks and in dips. Those at the Fermi level are averaged over about 0.1 eV, so beside a steep edge they take in its tail.", "The rest of the states lies in shells that aren't named, such as most elements' outer s, or in no orbital, as between the atoms. Most metals' empty p shells aren't projected on, so their neighbours' counts and shares take in part of that weight."], "structure": {"cell": {"a": 10.726, "b": 6.588, "c": 5.671, "beta": 91.16}, "sites": [["Zr", "4i", 0.1186, 0, 0.6732], ["Zr", "4i", 0.3815, 0, 0.3308], ["Zr", "8j", 0.1249, 0.2435, 0.174], ["C", "2a", 0, 0, 0], ["C", "4h", 0, 0.2488, 0.5], ["O", "4i", 0.2604, 0, 0.999]], "relaxed_in": "r²SCAN", "starting_structure": "a calculated one from the Alexandria database"}, "values": {"filled_shells": {"Zr 4d": {"electrons_per_atom": 2.9, "centre_eV": -2.35, "lower_mark_eV": -7.2, "upper_mark_eV": -0.4}, "C 2p": {"electrons_per_atom": 3.2, "centre_eV": -3.29, "lower_mark_eV": -4.2, "upper_mark_eV": -2.1}, "O 2p": {"electrons_per_atom": 4.9, "centre_eV": -6.63, "lower_mark_eV": -7.0, "upper_mark_eV": -5.0}}, "states_at_the_fermi_level_per_eV_per_atom": 0.5, "mean_states_per_eV_per_atom_in_ranges_from_the_fermi_level": {"−1.5 to 0 eV": 0.62, "−0.3 to 0 eV": 0.5, "0 to 0.3 eV": 0.47, "0 to 1.5 eV": 0.47}, "shares_at_the_fermi_level_percent": {"Zr 4d": 82, "C 2p": 6, "O 2p": 2, "the rest": 10}, "states_at_the_fermi_level_per_eV_per_atom_of_its_element": {"Zr 4d": 0.67, "C 2p": 0.12, "O 2p": 0.062}}, "ground_state": {"method": "r²SCAN", "program": "our DFT code", "energy_above_hull_meV_per_atom": 76, "magnetic_order": "none"}, "notes_on_the_results": {"notes": ["Within 1.5 eV of the Fermi level the density of states, per eV and atom and averaged over about 0.1 eV, is highest (0.83) at −0.95 eV. It stays above half of that from −1.63 to +1.13 eV, which reaches beyond those 1.5 eV. Within 1.5 eV of the Fermi level it is lowest (0.40) at +1.15 eV."]}, "run_times": {"this_property": ["Our DFT code, r²SCAN single point with density of states (13 atoms, 294 k-points, 12×12×12 k-mesh for the density of states): 44 s on 16 vCPUs (AMD EPYC)."]}}